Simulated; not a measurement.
{"formula": "RbTlBiBr6", "space_group": "P312", "property": "magnetic ground state among collinear orders", "method": {"name": "r²SCAN+rVV10", "program": "dft", "known_error": "On insulators without a U in our tests, it told rightly whether a magnet has a net moment or is an antiferromagnet in 124 of 135, missed measured ordered moments by 0.4 μB on average, and gave an order to 9 of 22 that really have none. Its competing phases and elements may have used any of our builds. Put on one zero, their energies agreed within 0.13 meV per atom in nine of ten, but about one magnetic run in fifty ended in another state."}, "notes": ["The moments are spins alone, and a site's is that within a sphere whose radius is about 0.4 of its atom's shortest bond.", "The values with spin–orbit coupling rest on a further run, with no atom moved and the spins started along c. All the others leave it out."], "caution": "Some of these results are doubtful; see the notes after them.", "structure": {"cell": {"a": 7.541, "c": 7.098}, "sites": [["Rb", "1a", 0, 0, 0], ["Tl", "1d", "1/3", "2/3", 0.5], ["Bi", "1f", "2/3", "1/3", 0.5], ["Br", "6l", 0.3809, 0.0103, 0.2591]], "relaxed_in": "r²SCAN+rVV10", "starting_structure": "a calculated one from the Alexandria database"}, "values": {"magnetic_order": "antiferromagnetic", "kind_of_order_is_decided_in_this_method": true, "net_moment_μB_per_formula_unit": 0.0, "site_moments_μB": {"Tl": [0.27, -0.27], "Br": [0.09, -0.09]}, "with_spin_orbit": {"sizes_of_spin_moments_μB": {"Tl": 0.27}}, "without_it_on_the_same_k_points": {"sizes_of_spin_moments_μB": {"Tl": 0.27}}, "list_of_orders": [{"order": "the ground state's order (spins opposed in all of the Tl–Tl pairs at 7.10 Å and none at 7.54 Å)", "energy_meV_per_magnetic_atom": -6.3}, {"order": "spins opposed in all of the Tl–Tl pairs at 7.10 Å and 2/3 at 7.54 Å", "energy_meV_per_magnetic_atom": -5.1}, {"order": "spins opposed in none of the Tl–Tl pairs at 7.10 Å and 2/3 at 7.54 Å", "energy_meV_per_magnetic_atom": -4.7}, {"order": "parallel spins", "energy_meV_per_magnetic_atom": 0}]}, "ground_state": {"method": "r²SCAN+rVV10", "program": "dft", "energy_above_hull_meV_per_atom": 86}, "notes_on_the_results": {"notes": ["By their coarse meshes of k-points, the list's energies can be several meV off.", "Spins are opposed in all of the Tl–Tl pairs at 7.10 Å and in none at 7.54 Å. The spins form alternating (001) layers, 7.1 Å apart. With its spins parallel, the net moment is 0.99 μB per formula unit, which counts the spin outside the spheres too.", "This is the lowest state found from five collinear starts. The list's distances and energies, per Tl, are from rougher runs with fewer k-points, on the structure relaxed from parallel spins. With the full k-points, and relaxed only where that promised a gain, this state lies 6.7 meV per Tl below parallel spins. Relaxing this order promised next to no gain, so its structure is the one to which the parallel start relaxed. The list leaves out the state without moments, which lies at +55.", "In r²SCAN+rVV10, a gap as narrow as this crystal's is often half the real one, or less."]}}